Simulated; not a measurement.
{"formula": "C11H9CuN2O6P", "space_group": "P-1", "property": "band gap", "method": {"name": "HSE06, without phonons or spin–orbit coupling", "program": "dft", "known_error": "In our tests on nine magnetic oxides of copper, HSE06's gap was always wider than the measured one, by 1.4 eV on average."}, "notes": ["The least direct gap is taken within one spin.", "Excitations within a partly filled d shell can absorb light far below this gap.", "Coordinates of k are in the reciprocal axes of the conventional cell.", "The remaining notes are on the crystal's structure and ground state.", "r²SCAN binds monovalent Cu in oxides too weakly against divalent Cu and the metal, by about 0.1 eV for each Cu atom in our test against measurement. So it makes Cu₂O unstable against CuO and Cu, though the real one is stable.", "r²SCAN+rVV10 can choose the wrong magnetic order, or give one to a crystal that really has none."], "caution": "The crystal's structure or ground state is in some doubt; see the notes after the results.", "values": {"band_gap_eV": 3.64, "gap_type": "indirect", "valence_top_at": "zone-boundary point k = (0.5, −0.5, 0)", "conduction_bottom_at": "zone-boundary point k = (0.5, 0, −0.5)", "least_direct_gap_eV": 3.69, "least_direct_gap_at": "zone-boundary point k = (0.5, 0, 0)", "sizes_of_the_largest_moments_within_atomic_spheres_μB": {"Cu": 0.75}}, "structure": {"cell": {"a": 8.157, "b": 8.626, "c": 9.327, "alpha": 102.76, "beta": 104.67, "gamma": 105.66}, "sites": [["N", "2i", 0.061, 0.4647, 0.2823], ["N", "2i", 0.2717, 0.3644, 0.4666], ["H", "2i", 0.002, 0.8981, 0.3667], ["H", "2i", 0.1154, 0.5989, 0.9388], ["H", "2i", 0.159, 0.3158, 0.8942], ["H", "2i", 0.2552, 0.0305, 0.8768], ["H", "2i", 0.3725, 0.1729, 0.4858], ["H", "2i", 0.3668, 0.7296, 0.7457], ["H", "2i", 0.452, 0.932, 0.2147], ["H", "2i", 0.437, 0.6804, 0.234], ["H", "2i", 0.4442, 0.393, 0.1052], ["Cu", "2i", 0.1072, 0.2481, 0.2497], ["C", "2i", 0.0178, 0.7751, 0.3434], ["C", "2i", 0.0477, 0.4991, 0.8284], ["C", "2i", 0.0729, 0.344, 0.802], ["C", "2i", 0.1332, 0.7385, 0.4588], ["C", "2i", 0.1527, 0.5797, 0.4253], ["C", "2i", 0.2362, 0.8794, 0.6098], ["C", "2i", 0.2678, 0.5193, 0.533], ["C", "2i", 0.3742, 0.2955, 0.5484], ["C", "2i", 0.3687, 0.6071, 0.6888], ["C", "2i", 0.48, 0.3785, 0.7037], ["C", "2i", 0.4761, 0.5361, 0.7741], ["P", "2i", 0.2119, 0.9633, 0.0768], ["O", "2i", 0.0345, 0.8311, 0.9676], ["O", "2i", 0.1488, 0.912, 0.6998], ["O", "2i", 0.2074, 0.0703, 0.2273], ["O", "2i", 0.2975, 0.0868, 0.9924], ["O", "2i", 0.3408, 0.8619, 0.1208], ["O", "2i", 0.3974, 0.9556, 0.6298]], "relaxed_in": "r²SCAN+rVV10", "starting_structure": "a measured one from the Crystallography Open Database"}, "ground_state": {"method": "r²SCAN+rVV10", "program": "dft", "energy_above_hull_meV_per_atom": 196, "band_gap_eV": 1.91, "magnetic_order": "ferromagnetic", "kind_of_order_is_decided_in_this_method": false}, "notes_on_the_results": {"notes": ["Both edges belong to the majority spin.", "The remaining notes are on the crystal's structure and ground state.", "Its volume ends 5% smaller than in the measured structure from which it began. The calculation leaves out thermal and zero-point expansion.", "The magnetic order is undecided, since the lowest states are too close to rank with confidence.", "The gap depends on the order: in r²SCAN+rVV10 and on the same k-points, another state, with opposed spins and no net moment, has a gap that is 0.07 eV wider."]}, "run_times": {"this_property": ["HSE06 single point with band energies (60 atoms, 18 k-points, bands at 6 k-points, spin-polarised): 53 s on 32 vCPUs (AMD EPYC)."]}}